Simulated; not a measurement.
{"formula": "GaNb4S8", "space_group": "F-43m", "property": "the gap and the moments in HISS, a hybrid with two range separations", "method": {"name": "a middle-range hybrid, starting from the crystal as relaxed in r²SCAN", "program": "dft", "run_in": "HISS", "in_general": "HISS has exact exchange only at middle range (Lucero et al., 2012). Spin–orbit coupling and zero-point motion are left out. Allowing for those, in our tests it usually beat HSE06 in main-group semiconductors above 1.5 eV (tetrahedral ones mostly within 0.3), copper and silver halides, and wide-gap ionic crystals, though there it stays too narrow. Narrower gaps were too wide, and transition-metal oxides' by up to 3 eV. The DFT code gives the levels and the moments, and our own scripts find the band edges among them.", "caveats": ["The authors of HISS fitted its three parameters partly to the band gaps of a small set of solids, and this crystal may have been among them."]}, "notes": ["The DFT code calculated the crystal as relaxed in r²SCAN, with no atom moved, in HISS, which has exact exchange only at middle range, on PBE: at most 36%, where two electrons are 0.8 Å apart, and none where they meet or are far apart.", "The ground state has no moments and none were allowed here, so a gap that needs them would be missed."], "values": {"band_gap_by_HISS_in_eV": 0, "excess_of_the_least_direct_gap_over_the_band_gap_by_HISS_in_eV": null}, "structure": {"cell": {"a": 10.033}, "sites": [["Ga", "4a", 0, 0, 0], ["Nb", "16e", 0.3949, 0.3949, 0.3949], ["S", "16e", 0.1324, 0.1324, 0.1324], ["S", "16e", 0.6318, 0.6318, 0.6318]], "relaxed_in": "r²SCAN", "starting_structure": "a measured one from the Crystallography Open Database"}, "notes_on_the_results": {"notes": ["Band gap (HISS): none.", "Band gap (r²SCAN): none, so it is a metal. The density of states at the Fermi level, averaged over about 0.1 eV, is 0.50 per eV per atom."]}, "run_times": {"this_calculation": ["HISS single point, 2 runs (13 atoms, 4×4×4 k-mesh): 21 to 35 s each on 16 vCPUs (AMD EPYC)."]}}